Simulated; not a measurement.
{"formula": "Ca2Pd3GaGe4", "space_group": "P-4m2", "property": "plasma frequency and Fermi velocity", "method": {"name": "r²SCAN", "program": "The DFT code and BoltzTraP2 26.3.1", "known_error": "In our tests on 28 metals, its plasma frequencies missed the measured ones by 13% in the median and were mostly too high, most of all in the magnets Fe and FeSn, at 1.7 and 2.6 times the measured."}, "notes": ["BoltzTraP2 interpolated the bands from 693 irreducible k-points. The sums over the Fermi surface are at 300 K, without spin–orbit coupling. The plasma frequency is Drude's, unscreened. All electrons are taken to have one mean free path λ, which isn't calculated. Correlations that make electrons heavier are left out."], "structure": {"cell": {"a": 4.184, "c": 10.79}, "sites": [["Ca", "2g", 0, 0.5, 0.251], ["Pd", "1a", 0, 0, 0], ["Pd", "2g", 0, 0.5, 0.6317], ["Ga", "1b", 0.5, 0.5, 0], ["Ge", "1c", 0.5, 0.5, 0.5], ["Ge", "1d", 0, 0, 0.5], ["Ge", "2g", 0, 0.5, 0.8596]], "relaxed_in": "r²SCAN", "starting_structure": "a calculated one from the Alexandria database"}, "values": {"plasma_frequency_eV": 5.01, "rms_fermi_velocity_1e5_m_per_s": 6.7, "resistivity_times_mean_free_path_1e-16_ohm_m2": 13.6, "lowest_plasma_frequency_eV": 3.77, "highest_plasma_frequency_eV": 5.53, "resistivity_times_mean_free_path_along_best_axis_1e-16_ohm_m2": 11.4, "resistivity_times_mean_free_path_along_worst_axis_1e-16_ohm_m2": 22.4}, "ground_state": {"method": "r²SCAN", "program": "dft", "energy_above_hull_meV_per_atom": 44, "magnetic_order": "none"}, "notes_on_the_results": {"notes": ["The plasma frequency is 5.53 eV in the ab plane and 3.77 along c, with a root mean square of 5.01. On their own k-mesh, these sums have 0.40 states per eV and atom at the Fermi level.", "The resistivity times λ is 11.4 × 10⁻¹⁶ Ω m² in the ab plane and 22.4 along c, with a harmonic mean of 13.6."]}, "run_times": {"this_property": ["r²SCAN single point with band energies (10 atoms, 256 k-points, bands at 50 k-points): 33 s on 4 vCPUs (AMD EPYC).", "r²SCAN single point with band energies, 6 runs (10 atoms, 256 k-points): from 13 s (bands at 115 k-points) to 31 s (bands at 693 k-points) on 16 vCPUs (AMD EPYC), summing to 2.4 min.", "BoltzTraP2, band interpolation and Boltzmann transport, 4 runs (10 atoms, 6 bands): from 5 s (115 irreducible k-points) to 7 s (693 irreducible k-points) on 4 vCPUs (AMD EPYC), summing to 25 s.", "Together these used 43 vCPU-minutes."]}}